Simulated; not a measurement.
{"formula": "La2Ir3CuGe4", "space_group": "P-4m2", "property": "optical response and colour of a metal", "method": {"name": "r²SCAN", "program": "dft", "known_error": "In our tests on 21 metals, its reflectance near 633 nm missed the measured one by 4 percentage points in the median, but by 19 to 28 in copper, TiN and AuAl₂, and in an earlier test by 38 in VN."}, "notes": ["The spectrum is that of independent particles, without local fields or spin–orbit coupling. The free electrons' damping isn't calculated, but taken as 0.1 eV. The transitions between bands are smeared by 0.1 eV, and their lifetimes, which would smooth peaks and dips, are left out.", "A reflectance is a flat surface's at normal incidence, and the colour is that of its mirror reflection in daylight. They and ε are means over polarisations. The film is free-standing and has that mean ε, and the sunlight is AM1.5G. The sphere is far smaller than the wavelength, and a value for a range is a mean over photon energy.", "r²SCAN misplaces the f levels of La, so the transitions from or to them are unreliable.", "The lowest plasmon is taken as the first energy at which ε₁ rises through zero with an ε₂ under 2, or under 5 if that zero is sharp. The strongest peak of energy loss can lie far higher. Over 8 eV ε₁ often grazes zero, so the plasmon can be many eV wide, and another zero could have counted. Its energy hasn't been tested against measurement."], "structure": {"cell": {"a": 4.323, "c": 10.03}, "sites": [["La", "2g", 0, 0.5, 0.2543], ["Ir", "1a", 0, 0, 0], ["Ir", "2g", 0, 0.5, 0.6255], ["Cu", "1b", 0.5, 0.5, 0], ["Ge", "1c", 0.5, 0.5, 0.5], ["Ge", "1d", 0, 0, 0.5], ["Ge", "2g", 0, 0.5, 0.8711]], "relaxed_in": "r²SCAN", "starting_structure": "a calculated one from the Alexandria database"}, "values": {"unscreened_plasma_energy_of_free_electrons_eV": 3.87, "least_unscreened_plasma_energy_over_polarisations_eV": 1.93, "polarisation_of_plasmon_and_onset": "across c", "lowest_plasmon_eV": 15.69, "interband_onset_eV": null, "reflectance_percent": {"450 nm": 39, "550 nm": 47, "633 nm": 53, "650 nm": 55}, "permittivity_at_633_nm": {"ε1": -4.1, "ε2": 12}, "interband_ε2": {"0.5 eV": 67, "0.75 eV": 69, "1 eV": 43, "1.25 eV": 29, "1.5 eV": 20, "2 eV": 12, "3 eV": 10, "5 eV": 9.3}, "plasmonic_quality_−ε1/ε2_at_633_nm": 0.33, "colour_CIELAB": {"L*": 74, "a*": 3, "b*": 9, "C*": 10}, "sunlight_absorbed_by_an_opaque_piece_percent": 41, "daylight_through_a_10_nm_film_percent": 38, "width_of_hyperbolic_range_eV": 0.0, "absorption_of_a_small_sphere_in_water_um2_per_um3": {"400 to 700 nm": 21, "700 to 1350 nm": 5.7}, "mean_interband_ε2_from_800_to_2500_nm": 44}, "ground_state": {"method": "r²SCAN", "program": "dft", "energy_above_hull_meV_per_atom": 45, "magnetic_order": "none"}, "notes_on_the_results": {"notes": ["The free electrons' plasma energy is 3.87 eV (4.5 across c and 1.9 along c). The plasmon is given for light polarised across c, where the crystal conducts best. That polarisation's ε₁ first rises through zero at 2.35 eV, but with an ε₂ of 9.6 that is too damped to count as a plasmon. The lowest zero that is sharp, or has little loss, is the plasmon at 15.69 eV.", "For light polarised across c, the ε₂ of the transitions between bands is already over 1 at 0.3 eV, the lowest energy that is looked at, so no onset is given. A clear window, in which it stays under 1 just above the plasmon, is looked for only where the plasmon lies under 5 eV.", "At 633 nm, by axis, ε is −2.4 + 11i across c and −7.3 + 14i along c. Depending on the polarisation, it reflects 49% across c and 61% along c, a contrast of 12 points.", "The absorption of a small sphere of it in water has no strong, clear peak between 0.5 and 5 eV. The sphere's plasmon needs ε₁ near −3.5 and a small ε₂.", "From 5.10 eV to 5.63 eV, ε₁ is negative for one polarisation and positive for another, and that is the widest of several such stretches. But to count as hyperbolic it has to be larger in size than ε₂ in both, and no such range is 0.05 eV wide. Within that stretch it comes nearest at 5.24 eV, where ε is 2.0 + 8.5i across c and −0.56 + 9.0i along c."]}, "run_times": {"this_property": ["r²SCAN single point with independent-particle optics (10 atoms, 294 k-points, 147-point k-mesh for the optics, 171 bands, k·p interpolation between the k-points): 2.0 min on 4 vCPUs (AMD EPYC)."]}}